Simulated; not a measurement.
{"formula": "La2Ir4GaSb3", "space_group": "P-4m2", "property": "plasma frequency and Fermi velocity", "method": {"name": "r²SCAN", "program": "The DFT code and BoltzTraP2 26.3.1", "known_error": "In our tests on 28 metals, its plasma frequencies missed the measured ones by 13% in the median and were mostly too high, most of all in the magnets Fe and FeSn, at 1.7 and 2.6 times the measured."}, "notes": ["BoltzTraP2 interpolated the bands from 654 irreducible k-points. The sums over the Fermi surface are at 300 K, without spin–orbit coupling. The plasma frequency is Drude's, unscreened. All electrons are taken to have one mean free path λ, which isn't calculated. Correlations that make electrons heavier are left out."], "values": {"plasma_frequency_eV": 3.36, "rms_fermi_velocity_1e5_m_per_s": 4.14, "resistivity_times_mean_free_path_1e-16_ohm_m2": 19.4, "lowest_plasma_frequency_eV": 2.19, "highest_plasma_frequency_eV": 3.81, "resistivity_times_mean_free_path_along_best_axis_1e-16_ohm_m2": 15.2, "resistivity_times_mean_free_path_along_worst_axis_1e-16_ohm_m2": 43.9}, "structure": {"cell": {"a": 4.401, "c": 10.837}, "sites": [["La", "2g", 0, 0.5, 0.2588], ["Ir", "1a", 0, 0, 0], ["Ir", "1b", 0.5, 0.5, 0], ["Ir", "2g", 0, 0.5, 0.626], ["Ga", "1c", 0.5, 0.5, 0.5], ["Sb", "1d", 0, 0, 0.5], ["Sb", "2g", 0, 0.5, 0.8633]], "relaxed_in": "r²SCAN", "starting_structure": "a calculated one from the Alexandria database"}, "ground_state": {"method": "r²SCAN", "program": "dft", "energy_above_hull_meV_per_atom": 21, "magnetic_order": "none"}, "notes_on_the_results": {"notes": ["The plasma frequency is 3.81 eV in the ab plane and 2.19 along c, with a root mean square of 3.36. On their own k-mesh, these sums have 0.53 states per eV and atom at the Fermi level.", "The resistivity times λ is 15.2 × 10⁻¹⁶ Ω m² in the ab plane and 43.9 along c, with a harmonic mean of 19.4."]}, "run_times": {"this_property": ["r²SCAN single point with band energies (10 atoms, 256 k-points, bands at 50 k-points): 24 s on 4 vCPUs (AMD EPYC).", "r²SCAN single point with band energies, 6 runs (10 atoms, 256 k-points): from 13 s (bands at 105 k-points) to 39 s (bands at 654 k-points) on 16 vCPUs (AMD EPYC), summing to 2.9 min.", "BoltzTraP2, band interpolation and Boltzmann transport, 4 runs (10 atoms, 8 bands): from 3 s (50 irreducible k-points) to 5 s (654 irreducible k-points) on 4 vCPUs (Intel Xeon), summing to 14 s.", "Together these used 49 vCPU-minutes."]}}